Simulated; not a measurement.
{"material": "amorphous SiO₂ on AlGaAs₂", "family": "amorphous insulators on silicon, germanium and other cubic channels", "design": {"channel": "AlGaAs2", "host": "Si", "guest": null, "share": 0.5, "nitrogen": 0}, "what": "one periodic stack of amorphous SiO₂ and AlGaAs₂(001), with two interfaces", "formula": "Al24Ga24As40O110Si49", "method": "A stack is periodic, with two abrupt interfaces on AlGaAs₂(001), and has no native oxide, interlayer, hydrogen or fixed charge. Both of the channel's faces end in Al and Ga. The insulator has just enough extra anions to take the electrons of the faces' cut bonds. The channel is an unstrained, ordered cell of eight atoms, and not a random alloy. The insulator was melted and quenched between the faces by the learned potential PET-MAD, with every mass set to 25 u, under restraints that keep the channel whole, its back bonds free of anions, the anions apart and the film unpolarised. Then r²SCAN relaxed it for up to about eight steps at one k-point, with the channel's inner planes held, and lined up the two sides by the potentials at their atoms. The insulator's edges are medians over 6 cells of the glass alone, which PET-MAD quenched and r²SCAN relaxed. They are from PBE0 with 1/ε∞ of exact exchange, in one snapshot of PET-MAD's zero-point and 300 K vibrations. The channel's edges are HSE06's at r²SCAN's lattice, with the valence edge raised as spin–orbit coupling raises r²SCAN's. The code is our DFT code, but for the channel's lattice and spin–orbit shift and the glass's ε∞, which are VASP's.", "check_against_measurements": {"summary": "This method failed its check, against internal photoemission from one group on 12 channels and photoemission from seven groups on silicon. Between channels, a change in the insulator's conduction edge over the channel's valence edge was 0.68 eV off (root mean square), where 0.5 was allowed and predicting no change gives 0.70. A change of insulator was 0.69 eV off for electrons, against 0.64, and 0.87 for holes, against 0.92. Without silica, both were about twice as far off as predicting no change. Against internal photoemission, the conduction edges of insulators other than silica lay 0.5 eV too low on silicon, on average, and 0.5 eV too high on germanium. Barriers for holes were 0.7 eV too high on average, and Al₂O₃'s and HfO₂'s on silicon 0.9 to 2.3 eV too high. Nine of the alloy channels weren't compared, SiGe among them. The channel's gap, which the barrier for electrons subtracts, is unchecked, as are the density, the permittivity and the bonds.", "properties": {}}, "caveats": ["The potential feels no long-range field, and it sets where the ions near the interface end up, and so the interface's dipole. Melting eight pairs again in r²SCAN moved their mean barriers by up to 0.7 eV, and the standard errors leave that out.", "A stack has a gap if r²SCAN gives it over 0.3 eV at its one k-point. The others are averaged in, and the mean is unsound if they are the majority.", "By our own rule, a cell is partly crystallised if its cations' strongest Bragg peak is over half a perfect crystal's. Glassy ones have 0.15 to 0.4 of it, and some lie between.", "The hybrid's gaps of these glasses can miss those of real films by about 2 eV either way. Silica's is 9.9 eV against a measured 8.9 (Afanas'ev and Stesmans, 2000)."], "this_stack": {"electron_barrier_ev": 3.04, "hole_barrier_ev": 5.054, "r2scan_gap_at_one_k_point_ev": 2.094}, "mean_of_all_stacks": {"electron_barrier_ev": 2.857, "hole_barrier_ev": 5.237, "percent_with_a_gap": 90.0}, "partly_crystallised": false, "strongest_bragg_peak_of_the_cations": 0.205, "mean_atom_of_the_channel_faces": {"bonds_to_insulator_anions": 1.875, "bonds_to_insulator_cations": 0.062, "bonds_along_the_face": 0.0, "share_with_under_four_bonds": 0.125}, "largest_force_left_ev_angstrom": 0.082, "quench_ps": 13.8, "structure_from_learned_potential": {"lattice_angstrom": [[11.347, 0.0, 0.0], [0.0, 11.347, 0.0], [0.0, 0.0, 33.131]], "sites_fractional": [["Al", 0.0265, 0.0444, 0.442], ["Ga", 0.2446, 0.253, 0.4179], ["Al", 0.016, 0.4968, 0.429], ["Ga", 0.2574, 0.7676, 0.4299], ["Al", 0.5215, 0.0082, 0.4186], ["Ga", 0.7408, 0.2455, 0.4226], ["Al", 0.4525, 0.4699, 0.4335], ["Ga", 0.7507, 0.7447, 0.425], ["As", 0.1162, 0.3748, 0.3791], ["As", 0.3785, 0.1273, 0.3817], ["As", 0.1186, 0.8905, 0.3924], ["As", 0.3744, 0.6277, 0.3887], ["As", 0.6137, 0.3837, 0.3875], ["As", 0.887, 0.1264, 0.3878], ["As", 0.6355, 0.8714, 0.3801], ["As", 0.8891, 0.6249, 0.3865], ["Al", 0.9954, 0.246, 0.3402], ["Ga", 0.2472, 0.9986, 0.3431], ["Al", 0.004, 0.756, 0.3443], ["Ga", 0.2514, 0.5046, 0.3424], ["Al", 0.5045, 0.2558, 0.3413], ["Ga", 0.7587, 0.0032, 0.3425], ["Al", 0.5008, 0.7487, 0.3427], ["Ga", 0.753, 0.5047, 0.3447], ["As", 0.1246, 0.125, 0.2997], ["As", 0.3754, 0.375, 0.2997], ["As", 0.1246, 0.625, 0.2997], ["As", 0.3754, 0.875, 0.2997], ["As", 0.6246, 0.125, 0.2997], ["As", 0.8754, 0.375, 0.2997], ["As", 0.6246, 0.625, 0.2997], ["As", 0.8754, 0.875, 0.2997], ["Al", 0.0, 0.0, 0.2569], ["Ga", 0.25, 0.25, 0.2569], ["Al", 0.0, 0.5, 0.2569], ["Ga", 0.25, 0.75, 0.2569], ["Al", 0.5, 0.0, 0.2569], ["Ga", 0.75, 0.25, 0.2569], ["Al", 0.5, 0.5, 0.2569], ["Ga", 0.75, 0.75, 0.2569], ["As", 0.1246, 0.375, 0.2141], ["As", 0.3754, 0.125, 0.2141], ["As", 0.1246, 0.875, 0.2141], ["As", 0.3754, 0.625, 0.2141], ["As", 0.6246, 0.375, 0.2141], ["As", 0.8754, 0.125, 0.2141], ["As", 0.6246, 0.875, 0.2141], ["As", 0.8754, 0.625, 0.2141], ["Al", 0.0, 0.25, 0.1712], ["Ga", 0.25, 0.0, 0.1712], ["Al", 0.0, 0.75, 0.1712], ["Ga", 0.25, 0.5, 0.1712], ["Al", 0.5, 0.25, 0.1712], ["Ga", 0.75, 0.0, 0.1712], ["Al", 0.5, 0.75, 0.1712], ["Ga", 0.75, 0.5, 0.1712], ["As", 0.1246, 0.125, 0.1284], ["As", 0.3754, 0.375, 0.1284], ["As", 0.1246, 0.625, 0.1284], ["As", 0.3754, 0.875, 0.1284], ["As", 0.6246, 0.125, 0.1284], ["As", 0.8754, 0.375, 0.1284], ["As", 0.6246, 0.625, 0.1284], ["As", 0.8754, 0.875, 0.1284], ["Al", 0.9947, 0.0056, 0.0838], ["Ga", 0.247, 0.2527, 0.0843], ["Al", 0.9951, 0.5047, 0.0851], ["Ga", 0.2409, 0.7605, 0.0871], ["Al", 0.5009, 0.0041, 0.085], ["Ga", 0.7494, 0.2502, 0.0838], ["Al", 0.5098, 0.4899, 0.0879], ["Ga", 0.7589, 0.7453, 0.084], ["As", 0.1143, 0.3792, 0.0426], ["As", 0.3815, 0.1359, 0.0424], ["As", 0.1172, 0.8823, 0.0396], ["As", 0.3809, 0.625, 0.054], ["As", 0.621, 0.3704, 0.0416], ["As", 0.8801, 0.1349, 0.039], ["As", 0.6417, 0.8819, 0.0429], ["As", 0.8829, 0.6273, 0.0366], ["Al", 0.9696, 0.2903, 0.9926], ["Ga", 0.2548, 0.0143, 0.0019], ["Al", 0.0386, 0.7257, 0.9925], ["Ga", 0.2476, 0.5169, 0.0118], ["Al", 0.5246, 0.2297, 0.9927], ["Ga", 0.7365, 0.0313, 0.997], ["Al", 0.4758, 0.7799, 0.0199], ["Ga", 0.7545, 0.4836, 0.9993], ["O", 0.4112, 0.6794, 0.8574], ["Si", 0.221, 0.1285, 0.727], ["O", 0.3722, 0.3829, 0.7225], ["Si", 0.1147, 0.0485, 0.5808], ["Si", 0.9068, 0.3127, 0.8122], ["O", 0.1225, 0.1381, 0.5423], ["O", 0.8992, 0.176, 0.7973], ["O", 0.6178, 0.8107, 0.8349], ["Si", 0.3608, 0.6004, 0.8951], ["O", 0.5661, 0.4154, 0.7616], ["Si", 0.5168, 0.6213, 0.6707], ["O", 0.2565, 0.3026, 0.9218], ["Si", 0.362, 0.5103, 0.5584], ["Si", 0.9241, 0.8657, 0.5819], ["Si", 0.8583, 0.6433, 0.8693], ["O", 0.6088, 0.6323, 0.8844], ["O", 0.617, 0.5597, 0.6427], ["O", 0.384, 0.6749, 0.9368], ["O", 0.0527, 0.23, 0.9553], ["O", 0.1406, 0.5439, 0.4562], ["Si", 0.1692, 0.1932, 0.931], ["Si", 0.0895, 0.6763, 0.6014], ["O", 0.2869, 0.5223, 0.5172], ["O", 0.206, 0.4285, 0.6721], ["O", 0.3643, 0.8417, 0.9903], ["O", 0.2225, 0.9074, 0.6519], ["O", 0.7312, 0.5816, 0.7525], ["Si", 0.4615, 0.2971, 0.5947], ["Si", 0.6221, 0.9863, 0.7498], ["O", 0.3402, 0.4553, 0.9746], ["O", 0.1769, 0.2622, 0.7317], ["Si", 0.6945, 0.0416, 0.6678], ["O", 0.7606, 0.2289, 0.4775], ["O", 0.6476, 0.6388, 0.4451], ["O", 0.9915, 0.5978, 0.8667], ["O", 0.0404, 0.021, 0.8265], ["O", 0.9165, 0.7977, 0.7047], ["Si", 0.6633, 0.2958, 0.6531], ["Si", 0.5461, 0.7096, 0.5496], ["Si", 0.2892, 0.7515, 0.9613], ["Si", 0.7402, 0.8746, 0.8477], ["O", 0.1412, 0.1486, 0.4582], ["O", 0.0475, 0.5485, 0.5837], ["Si", 0.6769, 0.5407, 0.9144], ["O", 0.6193, 0.0614, 0.7088], ["Si", 0.8497, 0.9123, 0.7217], ["O", 0.219, 0.5892, 0.89], ["O", 0.4414, 0.6252, 0.566], ["Si", 0.1794, 0.2029, 0.504], ["O", 0.9049, 0.5757, 0.5184], ["O", 0.125, 0.1571, 0.8851], ["O", 0.4237, 0.1689, 0.5766], ["Si", 0.5495, 0.6828, 0.8435], ["O", 0.6174, 0.1148, 0.4376], ["Si", 0.7269, 0.299, 0.8779], ["O", 0.4834, 0.9639, 0.76], ["Si", 0.4214, 0.0834, 0.7782], ["O", 0.7202, 0.8833, 0.7432], ["O", 0.7252, 0.1688, 0.6503], ["Si", 0.9111, 0.7346, 0.6609], ["O", 0.1678, 0.4811, 0.7479], ["O", 0.3808, 0.3312, 0.6332], ["O", 0.2077, 0.9415, 0.5745], ["O", 0.6806, 0.0075, 0.869], ["O", 0.5231, 0.7615, 0.6622], ["Si", 0.665, 0.1271, 0.4853], ["O", 0.19, 0.6656, 0.9847], ["O", 0.4441, 0.9241, 0.4513], ["O", 0.5043, 0.5038, 0.4801], ["O", 0.9627, 0.5704, 0.7705], ["O", 0.9311, 0.9857, 0.7528], ["O", 0.1485, 0.3418, 0.4994], ["O", 0.595, 0.3053, 0.6103], ["Si", 0.9208, 0.5153, 0.5635], ["Si", 0.6088, 0.1009, 0.832], ["O", 0.7292, 0.2041, 0.9148], ["Si", 0.5917, 0.5556, 0.7587], ["O", 0.5749, 0.3062, 0.6917], ["O", 0.8193, 0.3946, 0.7852], ["O", 0.2814, 0.0808, 0.7687], ["Si", 0.3973, 0.8781, 0.4943], ["O", 0.3868, 0.9908, 0.5242], ["Si", 0.1978, 0.0432, 0.6635], ["O", 0.7194, 0.004, 0.499], ["O", 0.1507, 0.1118, 0.6235], ["O", 0.4759, 0.2885, 0.9482], ["O", 0.6043, 0.7815, 0.5867], ["O", 0.7852, 0.9882, 0.9449], ["O", 0.7987, 0.5994, 0.8271], ["Si", 0.2221, 0.4537, 0.4815], ["O", 0.4111, 0.4684, 0.9001], ["O", 0.9533, 0.9984, 0.4842], ["O", 0.6453, 0.2309, 0.8443], ["O", 0.0074, 0.7555, 0.9422], ["O", 0.1155, 0.7798, 0.8662], ["O", 0.551, 0.6145, 0.8009], ["O", 0.0402, 0.6885, 0.6473], ["Si", 0.8297, 0.5376, 0.7837], ["O", 0.2347, 0.0855, 0.9539], ["O", 0.9292, 0.4079, 0.4587], ["O", 0.1163, 0.0508, 0.705], ["O", 0.6658, 0.0643, 0.7891], ["Si", 0.6332, 0.562, 0.4856], ["O", 0.6461, 0.634, 0.5275], ["O", 0.226, 0.7223, 0.6024], ["O", 0.4428, 0.3921, 0.5585], ["O", 0.7658, 0.3951, 0.6552], ["O", 0.8133, 0.5797, 0.9093], ["Si", 0.9231, 0.0333, 0.7986], ["O", 0.4091, 0.8779, 0.6069], ["O", 0.8245, 0.6237, 0.6677], ["O", 0.0362, 0.3769, 0.8069], ["O", 0.9835, 0.9961, 0.5862], ["O", 0.618, 0.9616, 0.6367], ["Si", 0.0909, 0.8286, 0.9119], ["O", 0.5293, 0.6077, 0.719], ["O", 0.9005, 0.3819, 0.5434], ["Si", 0.4984, 0.323, 0.7325], ["Si", 0.8377, 0.9217, 0.4974], ["Si", 0.7776, 0.0732, 0.9076], ["Si", 0.0301, 0.0589, 0.8739], ["O", 0.7258, 0.4546, 0.4886], ["Si", 0.2688, 0.858, 0.6085], ["Si", 0.4228, 0.1264, 0.5299], ["O", 0.3179, 0.3901, 0.4481], ["O", 0.6046, 0.1071, 0.9854], ["Si", 0.5401, 0.8481, 0.6239], ["O", 0.6481, 0.5443, 0.9613], ["O", 0.1561, 0.5891, 0.8141], ["Si", 0.1241, 0.6394, 0.8582], ["O", 0.8195, 0.9875, 0.6816], ["O", 0.4916, 0.7939, 0.5155], ["O", 0.0247, 0.7698, 0.5719], ["O", 0.8912, 0.0924, 0.8794], ["O", 0.467, 0.086, 0.8259], ["O", 0.2708, 0.4942, 0.596], ["Si", 0.2306, 0.3887, 0.7186], ["O", 0.8292, 0.9372, 0.8173], ["O", 0.8145, 0.5425, 0.595], ["O", 0.2194, 0.8403, 0.9328], ["O", 0.6614, 0.4141, 0.8925], ["O", 0.3076, 0.1124, 0.6867], ["O", 0.3219, 0.1977, 0.5046], ["O", 0.8641, 0.8208, 0.6241], ["O", 0.5508, 0.1588, 0.5119], ["O", 0.8399, 0.8714, 0.5433], ["O", 0.2774, 0.8073, 0.4824], ["Si", 0.7567, 0.5302, 0.6395], ["Si", 0.8631, 0.4445, 0.4997], ["Si", 0.3125, 0.455, 0.6408], ["O", 0.825, 0.8197, 0.4649], ["Si", 0.3713, 0.3757, 0.9365], ["O", 0.3939, 0.561, 0.6579], ["O", 0.8224, 0.7846, 0.8729], ["O", 0.863, 0.3857, 0.9782], ["Si", 0.0807, 0.5007, 0.7854], ["O", 0.4733, 0.2019, 0.757], ["O", 0.8555, 0.3238, 0.8581], ["O", 0.0397, 0.9569, 0.9067]]}, "structure_after_r2scan": {"lattice_angstrom": [[11.347, 0.0, 0.0], [0.0, 11.347, 0.0], [0.0, 0.0, 33.131]], "sites_fractional": [["Al", 0.0199, 0.0405, 0.4418], ["Ga", 0.2409, 0.2497, 0.4182], ["Al", 0.0096, 0.49, 0.429], ["Ga", 0.2528, 0.765, 0.4295], ["Al", 0.5181, 0.0052, 0.4185], ["Ga", 0.7417, 0.2474, 0.4238], ["Al", 0.4474, 0.4677, 0.4335], ["Ga", 0.7499, 0.7394, 0.4256], ["As", 0.1147, 0.372, 0.3792], ["As", 0.3746, 0.1246, 0.3822], ["As", 0.1156, 0.8884, 0.3925], ["As", 0.3702, 0.6259, 0.389], ["As", 0.6111, 0.3815, 0.3885], ["As", 0.8825, 0.1247, 0.3883], ["As", 0.6348, 0.8682, 0.3811], ["As", 0.8869, 0.6213, 0.3865], ["Al", 0.9931, 0.2433, 0.3403], ["Ga", 0.2445, 0.9965, 0.3429], ["Al", 0.0022, 0.7535, 0.3443], ["Ga", 0.2499, 0.5028, 0.3422], ["Al", 0.5024, 0.2535, 0.3418], ["Ga", 0.7557, 0.0011, 0.3424], ["Al", 0.4992, 0.7471, 0.3429], ["Ga", 0.7503, 0.5022, 0.3446], ["As", 0.1246, 0.125, 0.2997], ["As", 0.3754, 0.375, 0.2997], ["As", 0.1246, 0.625, 0.2997], ["As", 0.3754, 0.875, 0.2997], ["As", 0.6246, 0.125, 0.2997], ["As", 0.8754, 0.375, 0.2997], ["As", 0.6246, 0.625, 0.2997], ["As", 0.8754, 0.875, 0.2997], ["Al", 0.0, 0.0, 0.2569], ["Ga", 0.25, 0.25, 0.2569], ["Al", 0.0, 0.5, 0.2569], ["Ga", 0.25, 0.75, 0.2569], ["Al", 0.5, 0.0, 0.2569], ["Ga", 0.75, 0.25, 0.2569], ["Al", 0.5, 0.5, 0.2569], ["Ga", 0.75, 0.75, 0.2569], ["As", 0.1246, 0.375, 0.2141], ["As", 0.3754, 0.125, 0.2141], ["As", 0.1246, 0.875, 0.2141], ["As", 0.3754, 0.625, 0.2141], ["As", 0.6246, 0.375, 0.2141], ["As", 0.8754, 0.125, 0.2141], ["As", 0.6246, 0.875, 0.2141], ["As", 0.8754, 0.625, 0.2141], ["Al", 0.0, 0.25, 0.1712], ["Ga", 0.25, 0.0, 0.1712], ["Al", 0.0, 0.75, 0.1712], ["Ga", 0.25, 0.5, 0.1712], ["Al", 0.5, 0.25, 0.1712], ["Ga", 0.75, 0.0, 0.1712], ["Al", 0.5, 0.75, 0.1712], ["Ga", 0.75, 0.5, 0.1712], ["As", 0.1246, 0.125, 0.1284], ["As", 0.3754, 0.375, 0.1284], ["As", 0.1246, 0.625, 0.1284], ["As", 0.3754, 0.875, 0.1284], ["As", 0.6246, 0.125, 0.1284], ["As", 0.8754, 0.375, 0.1284], ["As", 0.6246, 0.625, 0.1284], ["As", 0.8754, 0.875, 0.1284], ["Al", 0.9964, 0.0037, 0.0836], ["Ga", 0.2471, 0.2512, 0.0847], ["Al", 0.9945, 0.504, 0.0851], ["Ga", 0.2433, 0.7575, 0.0869], ["Al", 0.5003, 0.003, 0.0849], ["Ga", 0.7515, 0.2473, 0.084], ["Al", 0.5106, 0.4892, 0.088], ["Ga", 0.7586, 0.744, 0.0845], ["As", 0.1126, 0.3752, 0.0435], ["As", 0.3786, 0.1323, 0.042], ["As", 0.1177, 0.8769, 0.0395], ["As", 0.3817, 0.6214, 0.0527], ["As", 0.6202, 0.3658, 0.0425], ["As", 0.8815, 0.1316, 0.0387], ["As", 0.6389, 0.8777, 0.0432], ["As", 0.8801, 0.6251, 0.0366], ["Al", 0.9713, 0.2869, 0.9927], ["Ga", 0.2552, 0.0053, 0.0017], ["Al", 0.0376, 0.7198, 0.9934], ["Ga", 0.246, 0.5108, 0.0124], ["Al", 0.524, 0.2251, 0.9944], ["Ga", 0.7365, 0.0235, 0.9983], ["Al", 0.4776, 0.7737, 0.0172], ["Ga", 0.7529, 0.4782, 0.9999], ["O", 0.4057, 0.6672, 0.8582], ["Si", 0.2174, 0.1121, 0.7263], ["O", 0.3648, 0.3673, 0.7237], ["Si", 0.1067, 0.0436, 0.5805], ["Si", 0.8986, 0.2958, 0.8132], ["O", 0.1124, 0.1363, 0.5431], ["O", 0.8896, 0.1595, 0.7985], ["O", 0.6129, 0.7949, 0.8356], ["Si", 0.3566, 0.5886, 0.8963], ["O", 0.5603, 0.4051, 0.7607], ["Si", 0.5116, 0.6129, 0.6702], ["O", 0.2608, 0.2827, 0.9186], ["Si", 0.3523, 0.5034, 0.559], ["Si", 0.9165, 0.8592, 0.5805], ["Si", 0.8528, 0.6264, 0.8708], ["O", 0.6032, 0.6141, 0.8838], ["O", 0.6159, 0.5579, 0.6425], ["O", 0.3824, 0.6634, 0.9379], ["O", 0.0566, 0.2259, 0.9561], ["O", 0.1312, 0.5361, 0.4575], ["Si", 0.1673, 0.1808, 0.9303], ["Si", 0.0842, 0.6698, 0.5972], ["O", 0.2772, 0.5194, 0.5181], ["O", 0.1994, 0.4186, 0.6732], ["O", 0.363, 0.8367, 0.9891], ["O", 0.2156, 0.8953, 0.6493], ["O", 0.7273, 0.5685, 0.7539], ["Si", 0.4503, 0.2876, 0.5943], ["Si", 0.6202, 0.9745, 0.7487], ["O", 0.3209, 0.4415, 0.9725], ["O", 0.1711, 0.2452, 0.7308], ["Si", 0.6884, 0.033, 0.6666], ["O", 0.7595, 0.2193, 0.4786], ["O", 0.6493, 0.6334, 0.447], ["O", 0.9861, 0.5799, 0.8694], ["O", 0.0342, 0.0065, 0.8261], ["O", 0.9159, 0.7906, 0.7019], ["Si", 0.6539, 0.2879, 0.6521], ["Si", 0.541, 0.6972, 0.5492], ["Si", 0.287, 0.7431, 0.9613], ["Si", 0.7363, 0.8574, 0.8479], ["O", 0.1357, 0.143, 0.4586], ["O", 0.0415, 0.5419, 0.58], ["Si", 0.6697, 0.525, 0.9152], ["O", 0.6183, 0.0538, 0.7086], ["Si", 0.8463, 0.9029, 0.7193], ["O", 0.2143, 0.577, 0.8924], ["O", 0.4368, 0.6144, 0.5672], ["Si", 0.1739, 0.1946, 0.5042], ["O", 0.8935, 0.5635, 0.5162], ["O", 0.1161, 0.1445, 0.8852], ["O", 0.42, 0.157, 0.577], ["Si", 0.5432, 0.6676, 0.8436], ["O", 0.6096, 0.116, 0.4373], ["Si", 0.7203, 0.2824, 0.8789], ["O", 0.4817, 0.9511, 0.7585], ["Si", 0.419, 0.0696, 0.7775], ["O", 0.717, 0.8712, 0.7407], ["O", 0.7134, 0.1599, 0.6478], ["Si", 0.9095, 0.7243, 0.6585], ["O", 0.1609, 0.4623, 0.7494], ["O", 0.3674, 0.318, 0.6327], ["O", 0.2012, 0.9389, 0.5723], ["O", 0.6763, 0.9911, 0.8688], ["O", 0.5075, 0.7527, 0.661], ["Si", 0.6596, 0.1203, 0.4842], ["O", 0.1885, 0.6606, 0.9859], ["O", 0.4437, 0.9182, 0.4513], ["O", 0.4972, 0.5012, 0.4805], ["O", 0.9575, 0.5527, 0.7724], ["O", 0.9243, 0.974, 0.7522], ["O", 0.1467, 0.3345, 0.5006], ["O", 0.5832, 0.3042, 0.6101], ["Si", 0.9141, 0.505, 0.5612], ["Si", 0.6051, 0.084, 0.8319], ["O", 0.7241, 0.1871, 0.9155], ["Si", 0.5868, 0.5452, 0.7582], ["O", 0.5672, 0.2951, 0.6911], ["O", 0.8115, 0.3783, 0.7865], ["O", 0.2791, 0.0665, 0.7679], ["Si", 0.3968, 0.8682, 0.4936], ["O", 0.3918, 0.9771, 0.5254], ["Si", 0.1926, 0.0298, 0.6626], ["O", 0.7104, 0.9927, 0.4951], ["O", 0.1442, 0.103, 0.6238], ["O", 0.4752, 0.2835, 0.95], ["O", 0.5969, 0.772, 0.5862], ["O", 0.7781, 0.9731, 0.9458], ["O", 0.7938, 0.5817, 0.8286], ["Si", 0.2161, 0.4479, 0.482], ["O", 0.4083, 0.4571, 0.9003], ["O", 0.9473, 0.9971, 0.4847], ["O", 0.6399, 0.2139, 0.845], ["O", 0.0055, 0.743, 0.9429], ["O", 0.1083, 0.7625, 0.8658], ["O", 0.5432, 0.6025, 0.8005], ["O", 0.0385, 0.6811, 0.6437], ["Si", 0.8237, 0.5211, 0.7851], ["O", 0.2297, 0.0714, 0.9532], ["O", 0.9189, 0.3973, 0.4567], ["O", 0.1133, 0.0334, 0.7046], ["O", 0.6633, 0.0486, 0.789], ["Si", 0.6287, 0.5529, 0.486], ["O", 0.6425, 0.619, 0.5292], ["O", 0.2204, 0.7171, 0.5974], ["O", 0.4268, 0.3812, 0.5582], ["O", 0.7573, 0.3862, 0.6549], ["O", 0.8062, 0.5635, 0.9106], ["Si", 0.9162, 0.0173, 0.7984], ["O", 0.4025, 0.8735, 0.605], ["O", 0.8268, 0.611, 0.6669], ["O", 0.0289, 0.3575, 0.808], ["O", 0.9775, 0.9879, 0.5872], ["O", 0.6103, 0.95, 0.6371], ["Si", 0.0874, 0.8137, 0.9114], ["O", 0.5286, 0.6017, 0.7186], ["O", 0.8951, 0.3706, 0.542], ["Si", 0.4927, 0.3108, 0.7324], ["Si", 0.8329, 0.9169, 0.4962], ["Si", 0.7722, 0.0565, 0.908], ["Si", 0.0244, 0.0441, 0.8736], ["O", 0.7152, 0.4399, 0.4884], ["Si", 0.2625, 0.8521, 0.6051], ["Si", 0.4206, 0.1145, 0.5301], ["O", 0.3131, 0.3865, 0.4489], ["O", 0.6069, 0.1043, 0.9883], ["Si", 0.531, 0.8389, 0.6228], ["O", 0.6409, 0.5336, 0.9621], ["O", 0.1505, 0.5661, 0.8166], ["Si", 0.1182, 0.6211, 0.8599], ["O", 0.8151, 0.9811, 0.6799], ["O", 0.4884, 0.7782, 0.514], ["O", 0.0164, 0.7639, 0.5689], ["O", 0.8849, 0.0745, 0.8795], ["O", 0.4637, 0.0689, 0.8253], ["O", 0.2624, 0.4895, 0.5973], ["Si", 0.2236, 0.3731, 0.7189], ["O", 0.8251, 0.918, 0.8169], ["O", 0.8113, 0.5305, 0.5942], ["O", 0.2174, 0.8267, 0.9311], ["O", 0.6554, 0.397, 0.8942], ["O", 0.3035, 0.0971, 0.6859], ["O", 0.3159, 0.1821, 0.5056], ["O", 0.8578, 0.8095, 0.6224], ["O", 0.5482, 0.151, 0.5127], ["O", 0.83, 0.8712, 0.5429], ["O", 0.2741, 0.8026, 0.4821], ["Si", 0.7536, 0.5212, 0.6387], ["Si", 0.8535, 0.4303, 0.4983], ["Si", 0.3047, 0.444, 0.6413], ["O", 0.8309, 0.8111, 0.4649], ["Si", 0.3669, 0.363, 0.936], ["O", 0.3919, 0.5441, 0.6592], ["O", 0.8176, 0.7683, 0.8738], ["O", 0.8616, 0.3798, 0.9792], ["Si", 0.0745, 0.4813, 0.787], ["O", 0.472, 0.1893, 0.7574], ["O", 0.8491, 0.3077, 0.8593], ["O", 0.0366, 0.942, 0.9061]]}, "definitions": "The barrier for holes is the channel's valence edge less the insulator's, and that for electrons is the insulator's conduction edge less the channel's. By our own rule, the glass's valence edge passes over one filled level for every 20 anions, which in oxides usually puts it 0.2 to 0.7 eV under the highest, and with nitrogen can put it further. Its conduction edge passes over up to as many empty levels that are spread over fewer than ten atoms.", "run_times": ["r²SCAN and HSE06 on the channel's crystal in our DFT code (8 atoms): 41 s on 16 vCPUs (AMD EPYC).", "melt, quench and vibrations of the glass with PET-MAD, 6 runs (117 atoms): 2,438 to 2,602 s each on 4 vCPUs (AMD EPYC).", "r²SCAN relaxation of the glass in our DFT code, 6 runs (117 atoms): 114 to 294 s each on 16 vCPUs (AMD EPYC, Intel Xeon).", "levels of the glass in our DFT code, once with HSE06 and twice with dielectric-dependent PBE0, 6 runs (117 atoms): 205 to 374 s each on 16 vCPUs (AMD EPYC, Intel Xeon).", "melt and quench of the insulator on the channel with PET-MAD, 10 runs (247 atoms): 1,276 to 3,671 s each on 16 vCPUs (AMD EPYC).", "r²SCAN relaxation of the stack in our DFT code, 10 runs (247 atoms): 168 to 599 s each on 16 vCPUs (AMD EPYC, Intel Xeon)."]}